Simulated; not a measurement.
{"formula": "La3YS6", "space_group": "R-3", "property": "lattice thermal conductivity", "of": {"temperature_K": 600}, "method": {"name": "the phonons' Boltzmann equation with three-phonon, four-phonon and isotope scattering, and wave-like tunnelling between branches, on forces from r²SCAN+rVV10", "program": "The DFT code, phono3py 4.13 and FourPhonon 1.3, with our own scripts for the force constants", "known_error": "In our test of r²SCAN near 300 K on 44 crystals that are bonded in three dimensions, it lay typically 13% above single crystals' measured values and 50% above polycrystals', and one in ten was off by a factor of 2."}, "notes": ["La and Y are ordered here on sites with like surroundings, over which a real sample may mix them at random. The conductivity is the ordered model's. Scattering by disorder is left out, so the disordered alloy's may be several times lower, above all where it mixes unlike masses.", "The conductivity is a mean over directions, for the perfect lattice as it is at 0 K, whether or not that survives to this temperature.", "The force constants were fitted to the forces in 70 randomly displaced supercells, with Born charges found by perturbation theory with r²SCAN.", "The strongest bonds set the cubic forces' share, which says little of a loosely held atom.", "The carriers' medians are weighted by the heat that each mode carries, and that of the free path needn't be the product of the other two. These medians follow whichever modes still carry the heat, so more scattering can raise them.", "Branches are counted from the lowest at each wavevector.", "The phonons' mesh has 375 wavevectors, and a listed mode's share of the heat is that of all its equivalent wavevectors together. The modes nearest Γ also stand for the longer waves that the mesh misses, so their shares, and those of the lowest frequencies, depend on the mesh.", "Tunnelling between branches is in the conductivity, and is left out of the shares of the heat and of the medians.", "An element's sites are numbered in the order in which the structure lists them.", "Wavevectors q are in the reciprocal axes of the conventional cell.", "The remaining notes are on the crystal's structure and ground state.", "The gap in r²SCAN+rVV10 is typically 20 to 30% too narrow, by our tests."], "values": {"conductivity_W_per_m_K": 1.9, "conductivity_by_axis_W_per_m_K": {"a": 2.0, "b": 2.0, "c": 1.6}, "isotopically_pure_conductivity_W_per_m_K": 1.9, "conductivity_in_100_nm_grains_W_per_m_K": 1.4, "conductivity_by_axis_within_one_100_nm_grain_W_per_m_K": {"a": 1.4, "b": 1.4, "c": 1.2}, "frequency_below_which_heat_is_carried_in_100_nm_grains_cm-1": {"50%": 42, "90%": 112}, "percent_of_heat_by_the_lowest_three_branches_in_100_nm_grains": 57, "lattice_thermal_diffusivity_mm2_per_s": 1.3, "isochoric_heat_capacity_MJ_per_m3_K": 1.41, "heat_carriers": {"median_free_path_nm": 35, "median_speed_km_per_s": 2.1, "median_lifetime_ps": 16, "percent_of_heat_capacity_that_carries_half_the_heat": 0.57}, "frequency_below_which_heat_is_carried_cm-1": {"50%": 36, "90%": 94}, "percent_of_heat_by_frequency_cm-1": {"0 to 20": 22, "20 to 40": 40, "40 to 60": 14, "60 to 80": 9, "80 to 100": 6, "100 to 120": 3, "120 to 140": 2, "over 140": 4}, "percent_of_heat_by_branch": {"1": 18, "2": 30, "3": 22, "4": 4, "5": 4, "6": 3, "7 to 60": 19}, "modes_that_carry_the_most_heat": [{"branch": 3, "at": "q = (1/5, 0, 0)", "equivalent_wavevectors": 6, "frequency_cm-1": 31, "speed_km_per_s": 4.7, "lifetime_ps": 26, "percent_of_heat": 8.2}, {"branch": 2, "at": "q = (1/5, 0, 0)", "equivalent_wavevectors": 6, "frequency_cm-1": 16, "speed_km_per_s": 2.5, "lifetime_ps": 76, "percent_of_heat": 6.7}, {"branch": 3, "at": "q = (0, 1/5, 1/5)", "equivalent_wavevectors": 6, "frequency_cm-1": 38, "speed_km_per_s": 4.6, "lifetime_ps": 20, "percent_of_heat": 4.7}, {"branch": 3, "at": "q = (1/5, 0, 1/5)", "equivalent_wavevectors": 6, "frequency_cm-1": 37, "speed_km_per_s": 4.5, "lifetime_ps": 16, "percent_of_heat": 3.7}, {"branch": 2, "at": "q = (1/5, 0, 1/5)", "equivalent_wavevectors": 6, "frequency_cm-1": 19, "speed_km_per_s": 2.5, "lifetime_ps": 48, "percent_of_heat": 3.3}, {"branch": 1, "at": "q = (1/5, 0, 0)", "equivalent_wavevectors": 6, "frequency_cm-1": 13, "speed_km_per_s": 2.0, "lifetime_ps": 46, "percent_of_heat": 2.7}, {"branch": 2, "at": "q = (0, 1/5, 1/5)", "equivalent_wavevectors": 6, "frequency_cm-1": 18, "speed_km_per_s": 2.4, "lifetime_ps": 32, "percent_of_heat": 2.0}, {"branch": 3, "at": "q = (0, 0, 1/5)", "equivalent_wavevectors": 2, "frequency_cm-1": 20, "speed_km_per_s": 4.2, "lifetime_ps": 31, "percent_of_heat": 1.9}], "heat_capacity_weighted_anharmonic_linewidth_percent_of_frequency": 3.2, "cubic_forces_at_classical_thermal_displacements_percent_of_harmonic": 26, "four_phonon_percent_of_heat_carrying_phonons_scattering": 9, "tunnelling_percent_of_conductivity": 15}, "structure": {"cell": {"a": 11.959, "c": 13.935}, "sites": [["La", "18f", 0.0475, 0.2698, 0.2012], ["Y", "3a", 0, 0, 0], ["Y", "3b", 0, 0, 0.5], ["S", "18f", 0.0242, 0.2083, 0.4003], ["S", "18f", 0.0308, 0.1909, 0.8807]], "relaxed_in": "r²SCAN+rVV10", "starting_structure": "a calculated one from the Alexandria database"}, "ground_state": {"method": "r²SCAN+rVV10", "program": "dft", "energy_above_hull_meV_per_atom": 64, "magnetic_order": "none"}, "notes_on_the_results": {"notes": ["The conductivity would be 9% higher without four-phonon scattering, and unchanged in the relaxation-time approximation.", "Our own correction for the longest sound waves, which phono3py's mesh samples poorly, gives 14% of the conductivity.", "The grains' walls are taken to scatter every phonon. The conductivity in grains includes 0.29 W/(m K) of tunnelling, which was calculated again with the walls' scattering added to the modes' widths. The values by axis within one grain include tunnelling.", "Tunnelling isn't calculated again for the mean values without four-phonon scattering and with one isotope of each element, but is held at 0.29 W/(m K).", "By the fitted force constants, the lowest optical mode at Γ is 48 cm⁻¹, with 63% of its kinetic energy on La and 29% on S (19% on S2); and the lowest mode of the waves that double the cell, at q = (1/2, 0, 1/2), is 36 cm⁻¹, with 63% of its kinetic energy on La, 25% on S (18% on S1) and 12% on Y (12% on Y2). Under 40 cm⁻¹ the fit can be off by tens of cm⁻¹, and can hide a weak instability. A mode can be low because its atoms are heavy, so these shares needn't show which atom is held most loosely.", "A separate calculation of its harmonic spectrum, by frozen waves, found no imaginary mode at its own wavevectors."]}, "run_times": {"this_property": ["Drawing of randomly displaced supercells: 2 s on 4 vCPUs (AMD EPYC).", "r²SCAN+rVV10 single point, 74 runs: from 9 s (80 atoms, 2 k-points) to 58 s (100 atoms, 2×2×2 k-mesh) on 16 vCPUs, summing to 31 min.", "r²SCAN DFPT permittivity and Born charges with their ground state (20 atoms, 3×3×3 k-mesh, further k-points of its own for the field's response): 26 s on 16 vCPUs (AMD EPYC).", "phono3py and FourPhonon, phonon Boltzmann transport with three-phonon scattering and randomly sampled four-phonon processes, after a fit of force constants to given forces (20 atoms, 375 three-phonon q-points): 5.1 min on 16 vCPUs (AMD EPYC).", "Together these used 9.7 vCPU-hours."]}}